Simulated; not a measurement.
{"material": "amorphous N₅₀W₃₆Si₁₄", "nominal_atomic_percent": {"N": 50.0, "Si": 14.0, "W": 36.0}, "how_its_cells_were_made": "The learned potential PET-MAD-S 1.6 cooled 6 melts of about 100 atoms (starting temperature 3400 to 4000 K) at 75 to 87 K/ps, with its pressure corrected to DFT's, to 45% of their starting temperature, and then to 300 K in a few ps. VASP, in r²SCAN at one k-point, without spin, then relaxed each glass's atoms and volume at 0 K. Springs keep nitrogen atoms from pairing while a cell is hot, so a real melt might lose that nitrogen as gas. So fast a quench leaves more disorder than a real glass has, and the composition may really crystallise or unmix. A quench can leave far fewer Si–N bonds than a sputtered film has.", "cell": "Number 2 of 6. One cell's values scatter about the glass's.", "atoms_in_the_cell": {"N": 50, "Si": 14, "W": 36}, "structure": {"method": "A learned potential's quench, relaxed in r²SCAN by VASP.", "cubic_cell_side_angstrom": 11.014, "positions_angstrom": {"N": [[8.89, 5.98, 10.17], [3.29, 8.86, 3.04], [10.72, 5.6, 1.59], [9.7, 5.57, 4.15], [10.43, 1.04, 9.06], [9.32, 6.1, 7.42], [2.65, 6.71, 1.26], [9.83, 8.92, 10.34], [0.03, 10.84, 6.63], [4.79, 0.95, 4.56], [8.65, 4.14, 1.55], [6.96, 8.49, 7.22], [4.77, 9.26, 5.45], [6.39, 2.07, 1.05], [10.36, 3.85, 10.36], [4.87, 2.91, 9.29], [2.79, 3.78, 2.94], [10.99, 3.69, 7.76], [2.1, 4.77, 0.0], [1.19, 6.85, 3.37], [9.76, 10.42, 2.8], [9.51, 7.81, 2.5], [7.8, 3.19, 9.08], [0.6, 5.97, 9.13], [3.14, 0.46, 7.61], [0.36, 8.21, 7.67], [0.5, 2.98, 1.64], [5.56, 2.2, 6.73], [2.99, 8.06, 7.65], [5.92, 4.54, 4.0], [2.75, 4.21, 8.09], [7.67, 10.6, 9.07], [0.95, 8.65, 1.06], [7.07, 1.5, 3.51], [7.08, 6.81, 5.16], [6.71, 8.86, 3.16], [8.26, 1.32, 6.96], [3.68, 6.69, 5.0], [0.98, 5.59, 5.87], [4.89, 9.16, 9.28], [1.61, 10.02, 9.59], [0.89, 0.54, 0.9], [3.31, 9.96, 0.62], [6.01, 4.97, 7.54], [5.67, 9.44, 0.88], [3.63, 4.02, 5.62], [3.78, 1.69, 1.0], [8.16, 10.1, 5.29], [8.8, 1.25, 0.16], [1.6, 2.28, 9.85]], "Si": [[1.62, 0.37, 3.87], [4.67, 10.2, 10.58], [2.03, 7.94, 2.24], [7.39, 6.93, 9.79], [7.02, 8.51, 1.44], [0.2, 9.12, 6.18], [8.13, 9.2, 9.98], [0.23, 2.43, 4.71], [9.59, 5.0, 0.4], [1.75, 8.44, 8.84], [4.3, 9.92, 2.04], [3.45, 8.42, 4.7], [1.63, 10.08, 0.33], [10.51, 6.62, 3.04]], "W": [[3.27, 2.28, 4.43], [7.29, 6.39, 7.18], [5.96, 2.71, 4.78], [10.31, 1.87, 7.04], [7.79, 10.65, 3.2], [1.39, 4.22, 9.46], [1.9, 7.37, 6.23], [1.67, 3.66, 6.48], [10.21, 7.39, 9.17], [9.44, 9.15, 1.32], [10.14, 4.54, 5.98], [7.47, 3.35, 6.94], [8.18, 2.3, 1.98], [1.81, 0.97, 6.27], [1.38, 0.77, 8.81], [5.23, 5.46, 5.59], [1.31, 6.86, 10.68], [10.68, 1.23, 2.54], [10.66, 1.94, 10.97], [10.16, 10.94, 4.77], [7.77, 4.97, 4.62], [4.77, 0.16, 6.43], [7.25, 10.52, 7.07], [2.26, 2.0, 2.1], [4.61, 3.66, 7.61], [6.69, 8.77, 5.05], [5.06, 1.73, 10.68], [9.31, 4.45, 8.57], [7.1, 0.13, 0.57], [8.64, 2.28, 4.71], [2.35, 5.22, 4.42], [8.51, 1.44, 9.06], [4.95, 8.69, 7.59], [10.21, 3.91, 2.94], [1.7, 5.11, 1.95], [5.14, 1.25, 2.51]]}}, "density": {"method": "The volume that VASP's r²SCAN gave after the learned potential's quench.", "known_error": "Against 31 measured amorphous metals it was 3% high on average, and its root-mean-square error in a change was 9%.", "g_per_cm3": 9.58}, "resistivity": {"method": "Calculated by the Kubo–Greenwood formula, in r²SCAN without spin, by our plane-wave PAW DFT code, at 500 eV on a shifted 3×3×3 mesh. The formula's delta function is broadened to a half-width of 0.1 eV at 1/e of its height. The conductivity is averaged over the axes. The structure is VASP's relaxed one, with no thermal motion, so the temperature enters only by the Fermi function. Spin–orbit coupling, localisation beyond the cell, and a real sample's impurities, voids and surfaces are left out.", "known_error": "Our check covered only alloys that are at least half metal, which this isn't. One paper's six films of Ta, W or Mo, with over half Si and N, came out at 0.4 to 1.1 of their measured values.", "cautions": ["Some of these results are doubtful; see the notes after them."], "at_300_k_microohm_cm": 1020.0, "at_other_broadenings_microohm_cm": {"0.05 eV": 1300.0, "0.2 eV": 717.0, "0.4 eV": 565.0}, "notes_on_the_results": {"cautions": ["In this cell, the program found no broadening at which the conductivity is level at 300 K.", "Halving or doubling the broadening changes it by over a fifth, so it isn't converged."]}}, "density_of_states": {"method": "Our sums over the same levels, in r²SCAN without spin, by our plane-wave PAW DFT code, each broadened by exp(−x²/s²) with s = 0.15 eV, and counting both spins.", "known_error": "It wasn't checked against measurements. A measured Sommerfeld coefficient is larger than the bare one, by the electrons' coupling to vibrations and spins.", "at_the_fermi_level_per_ev_and_atom": 0.21}, "run_times": ["r²SCAN ground state and Kubo–Greenwood sums in our DFT code (100 atoms): 141 s on 16 vCPUs (AMD EPYC)."]}